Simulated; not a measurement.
{"title": "the first reaction of F₂ near the Si–Si dimer bond of (*Si)₂(*SiI)SiI, on Si(100)-(2×1), with one I on each dimer atom", "sort": "an etchant's first reaction at a bond", "process": "chemical etching, by neutral molecules or atoms in a vacuum, with no ions, light or solvent", "equation": "the surface + F₂(g) → F (on a further I75) + F (on a further I76), with none of the surface's bonds parted, and I73–I76 formed", "notation": "A star marks an atom that is bound to the rest of the solid, a dot a dangling bond, and (g) one molecule or atom in the gas.", "surface": "Si(100)-(2×1), with one I on each dimer atom. It was made from the H-ended face, with I in place of each H.", "molecules": ["F₂, fluorine"], "method": {"slab": "The slab was cut from the bulk crystal, with 7 atomic layers and an H-capped back. The lowest 2 layers and their H are held. For this record DFT relaxed all but the 32 held atoms of the slab's 80 (Si₅₆H₁₆I₈), in a periodic cell of 10.87 by 10.87 Å at 90° (1.18 nm²) that is 27.5 Å high. The cell's sides and the held atoms' places were set beforehand, with our DFT code, another plane-wave PAW code.", "dft": "Plane-wave PAW DFT in VASP 6.6.1, with a cutoff of 500 eV, a 2×2 mesh of k-points shifted from Γ by 0.5 and 0.5 of a step, Gaussian smearing of 0.01 eV and a dipole correction. Each gas is one molecule in a box, at the same cutoff. The PAW datasets are VASP's F_GW_new, H_GW, I and Si, whose projectors are applied in real space on slabs. Structures were converged on r²SCAN+rVV10's own forces, to 0.03 eV/Å unless a doubt says otherwise, by our optimiser, in which a learned potential only chooses the next point. Each energy is then a single point from a fresh start, with its total moment held at a whole number. Where a closed shell on a slab had orbitals that polarise easily, or a narrow gap, a start with opposed moments was tried too, and a triplet if that won, if the gap was narrow or, in r²SCAN+rVV10, if one atom had filled and empty levels close together. A molecule with a small gap was tried at other total moments. Other methods began from r²SCAN+rVV10's moments, and on a slab kept an open shell's total. The lowest state is given, and that search can miss a lower one. The values in HSE06-D3(BJ), rev-vdW-DF2 and RPBE are such single points on r²SCAN+rVV10's structures, and not those methods' own minima or saddles. RPBE has no dispersion term, so can put a state that dispersion binds, as it does a large adsorbed molecule, far too high. Short launches in RPBE start each run, seed its spins, and print the charges of r²SCAN+rVV10's orbitals, which they then hold still. Their energies and forces, of which VASP can warn, aren't used. HSE06's exact exchange is on VASP's coarser grid (PRECFOCK = Fast), which by an estimate puts about 1% of such cases off by 0.02 to 0.05 eV, or over 10% of a small value.", "search": "Paths were searched with the potential PET-MAD (PET-MAD-S 1.6, learned from r²SCAN without spin), with D3(BJ) added. From 3 choices of reacting atoms it relaxed 80 poses with the bonds half made, tried to climb from 16 of them to saddles, and drove the bonds from 10 other starts, and found 10 paths, repeats included. The choices were of these sorts: end on; side on. One of the lowest paths was then tried in DFT. A lower path, or another reaction altogether, may exist. Any barrier between the gas and the path's start wasn't searched for in DFT. Beside those counts, a second search from 40 new starts, with another learned potential, offered DFT no further path. Paths that begin after some other reaction were refused.", "clusters": "A value “on a cluster” is the slab's in HSE06-D3(BJ), plus the named method's less HSE06-D3(BJ)'s on H9F2I3Si5, which is cut from each structure around the reacting atoms, with H on its 9 cut bonds. A gas is its own cluster. Those runs are PySCF's, all-electron and scalar-relativistic (X2C), with density fitting and no counterpoise correction. The functionals are in x2c-TZVPPall with added diffuse functions, and the VV10 and rVV10 terms are evaluated on densities that were converged without them. Whatever the cluster leaves out, such as most of a molecule's binding by dispersion, stays the hybrid's. As a test of the cut, the change from r²SCAN+rVV10 to HSE06-D3(BJ) in the reaction energy differs by 0.10 eV between cluster and slab, or 7% of that value. In six steps of deposition, ωB97M-V's values on a cluster lay a mean 0.07 eV (6%) from its values on the whole slab in our DFT code, mostly binding more, and 0.19 eV (25%) for one adsorption.", "zero_point_terms": "They are harmonic, from the vibrations of 7 atoms at and around the reacting bonds, with all the others held. DFT's are from central differences of 0.03 Å, which soften the turning of an X–H, so that a free H₂'s or HF's reads up to about 200i cm⁻¹. "}, "known_errors": ["Where 17 saddles from the same search were set against experiments, mostly for small molecules on silicon and metals, r²SCAN+rVV10's energy from the gas was off by 0.38 eV on average (70% of their mean size), and too low in 16. Against seven measured activation energies of eliminations from silanes, halodisilanes and germanes in the gas, r²SCAN+rVV10 with zero-point terms was off by 0.18 eV on average (8%), and missed our mark on the changes between like reactions (0.28 eV off, or about 100% of their mean size). On those molecules ωB97M-V (7%) and CCSD(T) (5%) met our marks. The highest step of one atom's removal didn't predict the measured activation energies of eight whole etches of Si and SiO₂, and missed our mark. Three of those, all by halogens or their atoms, had a stage for which no path to a stable product was found, and the other five were off by 0.8 eV on average (about 80%). These checks, and any counts of repeated searches, are from calculations in our DFT code, another code. The quickest 26 of 28 steps that were searched afresh in both codes had the same sort of outcome, though in one a search found only a part of the path. Their r²SCAN+rVV10 barriers and other energies differed by a mean 0.018 eV (under 2%), and by at most 0.05 eV but for two reaction energies (0.13 and 0.28 eV), whose searches probably found different products. The other 2 weren't compared.", "In a random 44 steps with a whole barrier, a harder search from another seed moved that by a mean 0.04 eV (3%), and lowered no highest saddle by over 0.05 eV, but in two it found only a barrier 0.3 or 0.5 eV (5 or 48%) higher. Of eight with a partial or stray path, it lowered one by 1.05 eV (75% of those barriers' mean). Of 11 with no barrier, it gave a saddle in one. ", "Energies are electronic ones, extrapolated to no smearing, with no zero-point, thermal or entropy terms and no spin–orbit coupling. They hold for this slab and coverage, and the slab's size wasn't varied for this case.", "Only this bond was searched, so the etchant may react more easily at another. "], "doubts": ["This face is ideally flat, whereas an etched wafer is rougher.", "Some of these results are doubtful; see the notes after them."], "reacting_bonds": {"mechanism_searched": "A search for the cleavage of just this bond found no path from the whole etchant and surface. So this one asked only for one F–F bond's parting beside it, and the equation tells what followed.", "how_the_search_began": "end on", "bonds_to_break": ["F81–F82"], "pairs_that_the_search_drew_together": ["Si52–F81"]}, "outcome": "No barrier was found along this path. DFT followed it downhill to the reacted state. It starts 0.07 eV below the reactants apart, with the gas's nearest atom 4.1 Å from one of the surface's.", "values": [{"quantity": "barrier from the path's start to its end", "definition": "No saddle was found, in r²SCAN+rVV10. The other methods didn't test that.", "eV": {"r²SCAN+rVV10": 0.0}}, {"quantity": "reaction energy", "definition": "The energy of the path's end less that of the reactants apart. It's negative where the step releases energy. The product is the minimum in which this path ends, and may not be the lowest.", "eV": {"r²SCAN+rVV10": -1.45, "HSE06-D3(BJ)": -1.14, "rev-vdW-DF2": -1.72, "RPBE": -1.23, "ωB97M-V on a cluster": -0.9}, "agreement": "The slab's 3 methods with dispersion agree on the sign, and span 0.58 eV, or 40% of r²SCAN+rVV10's value. RPBE, without dispersion, has the same sign as r²SCAN+rVV10.", "zero_point_term_to_add_eV": {"r²SCAN+rVV10": 0.01}}], "states": {"about": "All of these are r²SCAN+rVV10's, unless a key names another method. An atom's number is its place in the cell, and a bonded neighbour is any atom within about 1.3 times the sum of the covalent radii, which at a saddle can be a mere contact. Energies count from the surface before the step, with any arriving gas far away. A slab's gap and edges are those of the whole thin slab at its k-points, surface states and underside included, so they aren't the material's own. Those points omit Γ, so they can overstate even the slab's gap, and serve only to compare states. Where a molecule has no bound empty level, its LUMO is a state of its box. The dipole is the whole cell's, and is positive where its positive end is on top. Bader's charges are left out where their basins were doubtful, and on a slab with covalent bonds between like atoms, where their signs can mislead. Hirshfeld's are on another scale, and are usually several times smaller. ", "in_order": [{"state": "the surface before the step", "is": "a minimum", "bonded_neighbours_Å": {"Si52": "Si43 2.38, Si44 2.38, Si49 2.41, I76 2.46"}, "hirshfeld_charges_e": {"Si52": 0.06}, "gap_eV": {"r²SCAN+rVV10": 1.4, "HSE06-D3(BJ)": 1.84}, "band_edges_from_the_vacuum_eV": {"r²SCAN+rVV10": {"highest_filled": -5.53, "lowest_empty": -4.13}, "HSE06-D3(BJ)": {"highest_filled": -5.86, "lowest_empty": -4.01}}, "dipole_e_Å": -0.28}, {"state": "the arriving gas", "is": "a molecule of F₂", "lengths_Å": {"F81–F82": 1.4}, "bonded_neighbours_Å": {"F81": "F82 1.40", "F82": "F81 1.40"}, "hirshfeld_charges_e": {"F81": 0.0, "F82": 0.0}, "homo_lumo_gap_eV": {"r²SCAN+rVV10": 4.66, "HSE06-D3(BJ)": 7.13}}, {"state": "the path's start", "is": "no minimum, but the point from which DFT's free relaxation began, as the potential's search placed it", "energy_eV": -0.07, "lengths_Å": {"F81–F82": 1.4, "Si52–F81": 7.0}}, {"state": "the path's end", "is": "a minimum", "energy_eV": -1.45, "lengths_Å": {"F81–F82": 3.59, "Si52–F81": 4.77}, "bonded_neighbours_Å": {"Si52": "Si44 2.33, Si43 2.35, Si49 2.38, I76 2.58", "F81": "I75 2.25", "F82": "I76 1.97"}, "hirshfeld_charges_e": {"Si52": 0.05, "F81": -0.44, "F82": -0.21}, "gap_eV": {"r²SCAN+rVV10": 1.03, "HSE06-D3(BJ)": 1.57}, "dipole_e_Å": -0.65, "other_bonds_since_the_reactants": "I73–I76, I75–F81 and I76–F82 formed"}]}, "structures": {"about": "Positions in Å of the reacting groups and the atoms that hold them, with the vacuum along +z. The minima and saddles are r²SCAN+rVV10's. The slab is periodic in its plane, so two bonded atoms may be printed a cell apart.", "the path's start": "Si43 4.03 1.45 13.72; Si44 6.70 4.12 13.72; Si49 3.16 4.99 14.85; Si52 4.86 3.29 14.99; I75 3.18 -0.45 16.94; I76 5.06 3.09 17.44; F81 4.73 -0.80 20.68; F82 5.09 0.55 20.78", "the path's end": "Si43 3.96 1.36 13.70; Si44 6.78 4.15 13.71; Si49 3.19 4.91 14.80; Si52 4.89 3.25 14.74; I75 3.51 0.37 17.18; I76 5.50 3.43 17.23; F81 5.07 0.70 18.76; F82 7.22 2.65 16.66"}, "notes_on_the_results": {"doubts": ["The layer is crowded, with a I of the reacting atom 3.76 Å from another atom's, and the energies include that strain or its relief."]}, "run_times": ["search for the step's paths with the learned potential PET-MAD and D3(BJ), 2 runs (82 atoms): 1,114 to 4,852 s each on 16 vCPUs (AMD EPYC).", "starts for a second search with the learned potential PET-MAD and D3(BJ), 2 runs (82 atoms): 195 to 428 s each on 8 vCPUs (AMD EPYC).", "searches for saddles and their ends with a learned potential, and not DFT, 2 runs (82 atoms): 20 to 321 s each on one shared H100.", "search for the lowest product with the learned potential PET-MAD and D3(BJ) (82 atoms): 229 s on 16 vCPUs (AMD EPYC).", "single points of a molecule or a capped cluster in HSE06-D3(BJ), ωB97M-V, r²SCAN+rVV10, in a triple-zeta basis, in PySCF, 2 runs (17 to 19 atoms): 182 to 218 s each on 16 vCPUs (AMD EPYC).", "single points of a molecule or a capped cluster in HSE06-D3(BJ), ωB97M-V, r²SCAN+rVV10, in a triple-zeta basis, in PySCF (2 atoms): 13 s on 8 vCPUs (AMD EPYC).", "search for open lines to the bond with the learned potential PET-MAD and D3(BJ) (82 atoms): 392 s on 16 vCPUs (AMD EPYC).", "search for an intact product with the learned potential PET-MAD and D3(BJ) (82 atoms): 312 s on 16 vCPUs (AMD EPYC)."]}